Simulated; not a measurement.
{"series": "Core levels of the products of the adsorption of NH on the metals, nitrides and oxides that meet in selective deposition", "what_changes": "the surface", "about": "These values are gathered from the members' own records, and the series may have further members that aren't given here. A pair of members is compared in the methods that have both. The methods disagree on it if two put it in opposite orders, each by more than any stated margin, and it's otherwise too close to tell if one is within that margin. Signs are counted likewise. A percentage is null where the mean size is within the margin. Agreement between methods doesn't show that they're right.", "quantities": [{"quantity": "N 1s binding energy from the clean face's vacuum level, in eV", "methods_and_checks": ["Plane-wave PAW DFT in VASP 6.6.1, as the difference of total energies with and without a core hole, corrected on a surface for the hole's periodic images. Each functional takes the same structure, which r²SCAN+rVV10 in our DFT code relaxed, mostly from a learned potential's proposal. Each element's binding energies are tied to one measured line, so the functionals' agreement on their size shows little, and it's their changes between members that test them. The runs have a frozen core, and on our test molecules r²SCAN's 2p shifts of Al, Si, P and S were on average 6 to 7% larger than all-electron PySCF's, by up to 0.6 eV, and some metals' were off by as large a share or more. A small shift whose initial- and final-state parts nearly cancel can be off by a larger one. A member with unlike atoms of an element gives the sort that its note names. Unless the quantity names an element, that atom can be of another element from one member to the next, as the one that binds comes first. Outside metals each face has its own zero, its vacuum level, so a change of binding energy between faces includes that of their potentials, and spectra wouldn't show it as it stands. Members can differ in their site and coverage, and their own records have the known errors."], "members": [{"member": "β-Si₃N₄(0001) with 6.0 NH₂ and 6.0 NH per nm²", "note": "1s of N in NH, bonded to H, and to N and Si of the surface; its sort is unchecked against measurements", "r²SCAN": 402.71, "HSE06": 402.73, "PBEsol": 402.76}, {"member": "hydroxylated α-Al₂O₃(0001), with 15.3 bridging OH per nm²", "note": "1s of N in NH2, bonded to 2 H, and to O of the surface", "r²SCAN": 404.53, "HSE06": 404.58, "PBEsol": 404.49}, {"member": "amorphous SiO₂ with 4.1 OH per nm²", "note": "1s of N in NH2, bonded to 2 H, and to O of the surface; its sort is unchecked against measurements", "r²SCAN": 407.05, "HSE06": 407.14, "PBEsol": 407.01}, {"member": "α-cristobalite SiO₂(101) with 4.9 single silanols per nm²", "note": "1s of N in NH2, bonded to 2 H, and to O of the surface; its sort is unchecked against measurements", "r²SCAN": 406.85, "HSE06": 406.94, "PBEsol": 406.8}, {"member": "α-cristobalite SiO₂(101) with 2.4 OSiMe₃ and 2.4 OH per nm²", "note": "1s of N in NH, bonded to H, and to C and Si of the surface; its sort is unchecked against measurements", "r²SCAN": 403.52, "HSE06": 403.56, "PBEsol": 403.59}], "agreement": {"margin": 0.1, "all methods": {"on_each_member's_sign": {"agree": 5, "disagree": 0}, "on_each_pair's_order": {"agree": 10, "disagree": 0}}, "HSE06 against r²SCAN": {"on_each_member's_sign": {"agree": 5, "disagree": 0}, "on_each_pair's_order": {"agree": 10, "disagree": 0}, "mean_difference": 0.058, "mean_absolute_difference_as_percent_of_the_mean_size": 0.0, "mean_absolute_difference_in_changes_between_members_as_percent_of_their_mean_size": 1.6}, "PBEsol against r²SCAN": {"on_each_member's_sign": {"agree": 5, "disagree": 0}, "on_each_pair's_order": {"agree": 10, "disagree": 0}, "mean_difference": -0.002, "mean_absolute_difference_as_percent_of_the_mean_size": 0.0, "mean_absolute_difference_in_changes_between_members_as_percent_of_their_mean_size": 2.7}}}, {"quantity": "shift from the substrate's own line, of a surface atom that the species has changed, in eV", "methods_and_checks": ["Plane-wave PAW DFT in VASP 6.6.1, as the difference of total energies with and without a core hole, corrected on a surface for the hole's periodic images. Each functional takes the same structure, which r²SCAN+rVV10 in our DFT code relaxed, mostly from a learned potential's proposal. Each element's binding energies are tied to one measured line, so the functionals' agreement on their size shows little, and it's their changes between members that test them. The runs have a frozen core, and on our test molecules r²SCAN's 2p shifts of Al, Si, P and S were on average 6 to 7% larger than all-electron PySCF's, by up to 0.6 eV, and some metals' were off by as large a share or more. A small shift whose initial- and final-state parts nearly cancel can be off by a larger one. A member with unlike atoms of an element gives the sort that its note names. Unless the quantity names an element, that atom can be of another element from one member to the next, as the one that binds comes first. Outside metals each face has its own zero, its vacuum level, so a change of binding energy between faces includes that of their potentials, and spectra wouldn't show it as it stands. Members can differ in their site and coverage, and their own records have the known errors."], "members": [{"member": "β-Si₃N₄(0001) with 6.0 NH₂ and 6.0 NH per nm²", "note": "2p3/2 of surface Si bonded to 3 N, and to N of the species; its sort is unchecked against measurements", "r²SCAN": 0.05, "HSE06": 0.05, "PBEsol": 0.05}, {"member": "hydroxylated α-Al₂O₃(0001), with 15.3 bridging OH per nm²", "note": "1s of surface O bonded to 2 Al, and to N of the species", "r²SCAN": 1.9, "HSE06": 1.93, "PBEsol": 1.92}, {"member": "amorphous SiO₂ with 4.1 OH per nm²", "note": "1s of surface O bonded to Si, and to N of the species; its sort is unchecked against measurements", "r²SCAN": 0.75, "HSE06": 0.8, "PBEsol": 0.88}, {"member": "α-cristobalite SiO₂(101) with 4.9 single silanols per nm²", "note": "1s of surface O bonded to Si, and to N of the species; its sort is unchecked against measurements", "r²SCAN": 0.82, "HSE06": 0.85, "PBEsol": 0.92}, {"member": "α-cristobalite SiO₂(101) with 2.4 OSiMe₃ and 2.4 OH per nm²", "note": "2p3/2 of surface Si bonded to O and 2 C, and to N of the species; its sort is unchecked against measurements", "r²SCAN": -1.57, "HSE06": -1.58, "PBEsol": -1.4}], "agreement": {"margin": 0.1, "all methods": {"on_each_member's_sign": {"agree": 4, "disagree": 0, "too_close_to_tell": 1}, "on_each_pair's_order": {"agree": 9, "disagree": 0, "too_close_to_tell": 1}}, "HSE06 against r²SCAN": {"on_each_member's_sign": {"agree": 4, "disagree": 0, "too_close_to_tell": 1}, "on_each_pair's_order": {"agree": 9, "disagree": 0, "too_close_to_tell": 1}, "mean_difference": 0.02, "mean_absolute_difference_as_percent_of_the_mean_size": 2.4, "mean_absolute_difference_in_changes_between_members_as_percent_of_their_mean_size": 1.9}, "PBEsol against r²SCAN": {"on_each_member's_sign": {"agree": 4, "disagree": 0, "too_close_to_tell": 1}, "on_each_pair's_order": {"agree": 9, "disagree": 0, "too_close_to_tell": 1}, "mean_difference": 0.084, "mean_absolute_difference_as_percent_of_the_mean_size": 8.3, "mean_absolute_difference_in_changes_between_members_as_percent_of_their_mean_size": 5.8}}}]}